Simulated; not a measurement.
{"formula": "Tl4CdI6", "space_group": "P4/mnc", "property": "band gap under pressure", "method": {"name": "r²SCAN+rVV10, from cells of slightly less and more volume with the shape and atoms relaxed, at 0 K", "program": "dft", "known_error": "In our tests of r²SCAN on nine mostly stiff crystals without moments, the gap's dE/d ln V was on average 1.0 eV from the measured one and its dE/dP 7 meV per GPa, though a soft crystal's error per GPa can be many times that."}, "notes": ["The slopes leave out spin–orbit coupling, which can change them.", "The remaining notes are on the crystal's structure and ground state.", "Without spin–orbit coupling, the gap in r²SCAN+rVV10 of a halide of Tl or Pb is typically about 10% too narrow.", "With spin–orbit coupling a gap in r²SCAN+rVV10 is usually too narrow, so it needn't be nearer the real one than the gap without."], "caution": "The crystal's structure or ground state is in some doubt; see the notes after the results.", "structure": {"cell": {"a": 9.102, "c": 9.706}, "sites": [["Tl", "8g", 0.1457, 0.6457, 0.25], ["Cd", "2a", 0, 0, 0], ["I", "4e", 0, 0, 0.2933], ["I", "8h", 0.1417, 0.3122, 0]], "relaxed_in": "r²SCAN+rVV10", "starting_structure": "a measured one from the Crystallography Open Database"}, "values": {"gap_slope_with_pressure_meV_per_GPa": -124, "gap_slope_with_log_volume_eV": 2.38, "least_direct_gap_slope_with_log_volume_eV": 2.38, "hydrostatic_bulk_modulus_GPa": 19.2}, "ground_state": {"method": "r²SCAN+rVV10", "program": "dft", "energy_above_hull_meV_per_atom": 0, "band_gap_eV": 2.32, "band_gap_with_spin_orbit_eV": 1.94, "magnetic_order": "none"}, "notes_on_the_results": {"notes": ["With 2% less and more volume (steps of 0.02 in ln V), and the shape and atoms relaxed, the pressure changes by +0.41 and −0.36 GPa, which is a bulk modulus of 19.2 GPa. Each 1% of volume changes a by 0.37% and c by 0.26%.", "The r²SCAN+rVV10 gap changes by −47 meV when squeezed and by +48 meV when stretched, so dE/d ln V is 2.38 eV and dE/dP is −124.2 meV per GPa.", "The gap stays direct, so the least direct gap has nearly the same slope.", "The remaining notes are on the crystal's structure and ground state.", "The ground state's band edges weren't searched for again with spin–orbit coupling, so its gap with that may be too wide."]}, "run_times": {"this_property": ["r²SCAN+rVV10 relaxation in a fixed cell, 5 runs (22 atoms, 54 k-points): from 9 s (1 step) to 40 s (4 steps) on 16 vCPUs, summing to 1.9 min.", "r²SCAN+rVV10 single point with band energies, 3 runs (22 atoms, 3×3×3 k-mesh, bands at 21 k-points): 8 to 23 s each on 16 vCPUs, summing to 44 s.", "Together these used 42 vCPU-minutes."]}}